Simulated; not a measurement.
{"material": "Al0.75Sc0.25N with Y on 16.7% of the cation sites, as a (0001) film at -3% biaxial strain", "wanted": "its permittivity, stiffness and piezoelectric constants", "series": ["Wurtzites with 8 Y on cation sites, in a cell of 48 formula units, as a film at -3% strain: the host changes", "Al0.75Sc0.25N with 8 X on cation sites, in a cell of 48 formula units, as a film at -3% strain: the element X changes", "Al0.75Sc0.25N with n Y on cation sites, in a cell of 48 formula units, as a film at -3% strain: the number n changes", "Al0.75Sc0.25N with 8 Y on cation sites, in a cell of 48 formula units, as a film: the strain changes"], "method": "Plane-wave PAW DFT in our DFT code, at 0 K, in a neutral periodic cell of 48 formula units, Al28Sc12Y8N48, with a smooth cutoff centred at 570 eV (510 in HSE06). Structures were searched with the learned potential PET-MAD, and relaxed on the forces of r²SCAN+rVV10. The cations are in one fixed quasi-random arrangement. The film is a bulk cell with no surfaces, whose plane is held at this strain from the same composition's stress-free wurtzite phase (positive is tensile). Its height is free. Values in r²SCAN, PBEsol and LDA are each relaxed again in that functional, on its own lattice. Gaps are between the last filled and the first empty level on four k-points that include Γ, after a search for lower electronic states, and HSE06's are on the r²SCAN+rVV10 structures. Optical permittivities and Born charges are by perturbation theory, on k-points that our DFT code refines. The ions' harmonic response, the stiffness and the Berry phases are by finite differences on the k-point (¼, ¼, ¼).", "definitions": "Permittivities are relative and at fixed strain, stiffnesses are at fixed field, and piezoelectric constants are the proper ones. All are those of one domain, with no part from moving walls, hopping defects or a change of phase. Axis 3 is c, from a cation to the anion that it bonds along c, and the tensors are averaged about it. d33f = e33/C33 and e31f = e31 − e33·C13/C33 are a clamped film's, kt² = e33²/(e33² + ε₀·ε33·C33), and the sound speed is the longitudinal one at open circuit. Stiffnesses are the slopes of the stress in the strained state, and C13 is that of σ3. The effective polar frequency is that at which one vibration with all the Born charges' strength would give the ions' part of the permittivity. The shifts are means along axis 3, for a field or a strain along it, and linearity is tested only there. Coordinations are Hoppe's effective ones.", "known_errors": ["Mean errors of r²SCAN+rVV10 against measurements at room temperature, with marks that were set beforehand: undoped wurtzites' stiffness, 5% on 15 values (mark 10%); undoped wurtzites' piezoelectric constants, 17% on 6 values (mark 20%); undoped wurtzites' static permittivity, 8% on 5 values (mark 15%); AlScN's stiffness, 5% on 14 values (mark 10%) and 8% on 6 changes with doping (mark 50%); AlScN's piezoelectric constants e, 10% on 11 values (mark 20%) and 22% on 2 changes with doping (mark 50%); AlScN's piezoelectric constants d, 13% on 7 values (mark 30%); d33 in wurtzite alloys other than AlScN, 57% on 4 values (mark 30%), which misses; their gain in d33, 37% on 6 changes with doping (mark 50%); AlN alloys' coupling, 36% on 7 values (mark 30%) and 65% on 2 changes with doping (mark 50%), which misses; AlN alloys' sound speed, 6% on 5 values (mark 7%) and 20% on 3 changes with doping (mark 50%); AlN alloys' static permittivity, 19% on 8 values (mark 20%); wurtzites' optical permittivity, 12% on 11 values (mark 10%) and 37% on 5 changes with doping (mark 50%), which misses.", "For AlN and its alloys alone, the sizes were off by these amounts: static permittivity −35 to +15% (9 values); constants e −13 to +24% (14 values); constants d −22 to +28% (9 values); coupling −4 to +94% (7 values); stiffness −16 to +14% (19 values); optical permittivity −6 to −3% (3 values).", "Most alloys' measured values are films' or resonators', and laboratories differ by up to about half, so that error may not all be the method's. Strained films, GaN's piezoelectric constants and hosts other than AlN, GaN and ZnO weren't checked against measurements.", "Against denser k-meshes, in three alloys, the semilocal permittivities, stiffnesses and e33 moved by 0.2% at most, and the shears' e by under 2%.", "In 8 polar cells VASP, along our DFT code's patterns of shifts, differed on average by 12.6% in the ions' part of ε33, 1.2% in e33 and 0.3% in C33.", "In 12 nitride alloys, the standard deviation between two or three quasi-random arrangements was 0 to 8% in e33, 1 to 12% in d33f and 0 to 5% in ε33."], "phases": {"wurtzite": {"static_permittivity_33": {"r²SCAN+rVV10": 12.67, "r²SCAN": 12.69, "PBEsol": 13.45, "LDA": 13.26}, "static_permittivity_11": {"r²SCAN+rVV10": 10.19, "r²SCAN": 10.19, "PBEsol": 10.76, "LDA": 10.62}, "optical_permittivity_33": {"r²SCAN+rVV10": 5.39, "r²SCAN": 5.36, "PBEsol": 5.91, "LDA": 5.87}, "optical_permittivity_11": {"r²SCAN+rVV10": 5.25, "r²SCAN": 5.22, "PBEsol": 5.73, "LDA": 5.7}, "e33_C_per_m2": {"r²SCAN+rVV10": 1.73, "r²SCAN": 1.64, "PBEsol": 1.82, "LDA": 1.95}, "e31_C_per_m2": {"r²SCAN+rVV10": -0.79, "r²SCAN": -0.78, "PBEsol": -0.79, "LDA": -0.81}, "e15_C_per_m2": {"r²SCAN+rVV10": -0.59, "r²SCAN": -0.56, "PBEsol": -0.57, "LDA": -0.59}, "d33f_pm_per_V": {"r²SCAN+rVV10": 7.04, "r²SCAN": 6.63, "PBEsol": 8.07, "LDA": 8.4}, "e31f_C_per_m2": {"r²SCAN+rVV10": -1.72, "r²SCAN": -1.64, "PBEsol": -1.83, "LDA": -1.96}, "thickness_coupling_kt2_percent": {"r²SCAN+rVV10": 9.8, "r²SCAN": 8.8, "PBEsol": 11.0, "LDA": 12.3}, "C33_GPa": {"r²SCAN+rVV10": 246, "r²SCAN": 248, "PBEsol": 226, "LDA": 232}, "C11_GPa": {"r²SCAN+rVV10": 273, "r²SCAN": 275, "PBEsol": 259, "LDA": 268}, "C12_GPa": {"r²SCAN+rVV10": 155, "r²SCAN": 153, "PBEsol": 150, "LDA": 157}, "C13_GPa": {"r²SCAN+rVV10": 132, "r²SCAN": 130, "PBEsol": 129, "LDA": 137}, "C44_GPa": {"r²SCAN+rVV10": 64, "r²SCAN": 65, "PBEsol": 62, "LDA": 63}, "sound_speed_along_c_km_per_s": {"r²SCAN+rVV10": 8.41, "r²SCAN": 8.41, "PBEsol": 8.12, "LDA": 8.19}, "gap_eV": {"r²SCAN+rVV10": 3.42, "r²SCAN": 3.45, "PBEsol": 3.01, "LDA": 2.99, "HSE06": 4.28}, "lattice_constants_A": {"r²SCAN+rVV10": [3.251, 5.247], "r²SCAN": [3.253, 5.263], "PBEsol": [3.257, 5.231], "LDA": [3.235, 5.179]}, "what_explains_them_in_r²SCAN+rVV10": {"c_over_a": 1.614, "mean_u": 0.3835, "least_and_most_buckling_of_a_column_A": [0.36, 0.77], "volume_per_cation_site_A3": 24.01, "density_g_per_cm3": 3.859, "by_element": {"Al": {"coordination": 4.0, "bond_A": 1.898, "bader_charge_e": 2.49, "born_charge_11_33_e": [2.63, 2.71], "shift_against_N_pm_per_MV_per_cm": 0.25, "shift_against_N_pm_per_percent_of_strain": 0.6}, "Y": {"coordination": 4.0, "bond_A": 2.195, "bader_charge_e": 1.95, "born_charge_11_33_e": [3.28, 3.34], "shift_against_N_pm_per_MV_per_cm": 0.38, "shift_against_N_pm_per_percent_of_strain": 2.03}, "Sc": {"coordination": 4.0, "bond_A": 2.074, "bader_charge_e": 1.87, "born_charge_11_33_e": [3.06, 3.22], "shift_against_N_pm_per_MV_per_cm": 0.43, "shift_against_N_pm_per_percent_of_strain": 2.04}, "N": {"coordination": 3.6, "bond_A": 1.951, "bader_charge_e": -2.24, "born_charge_11_33_e": [-2.84, -2.94]}}, "mean_stress_in_the_plane_GPa": -7.9, "effective_polar_frequency_11_33_per_cm": [577, 492], "ions'_part_of_the_permittivity_33": {"linear": 7.28, "between fields of ±1 MV/cm": 7.26}, "with_the_ions_clamped": {"e33_C_per_m2": -0.69, "C33_GPa": 373}, "ions'_part_of_e33_C_per_m2": {"linear": 2.43, "between strains of ±0.5%": 2.43}}}}, "changes": {"from": "Al0.75Sc0.25N with Y on 16.7% of the cation sites, as a (0001) film at 0% biaxial strain", "the wurtzite phase's static permittivity along c": {"r²SCAN+rVV10": -1.69, "r²SCAN": -1.7, "PBEsol": -2.0, "LDA": -1.95, "methods_agree_on_the_sign": "yes"}, "the wurtzite phase's e33, in C/m²": {"r²SCAN+rVV10": -0.81, "r²SCAN": -0.81, "PBEsol": -0.91, "LDA": -0.92, "methods_agree_on_the_sign": "yes"}, "the wurtzite phase's d33 with its plane clamped, in pm/V": {"r²SCAN+rVV10": -6.01, "r²SCAN": -5.92, "PBEsol": -7.81, "LDA": -7.69, "methods_agree_on_the_sign": "yes"}, "the wurtzite phase's thickness coupling kt², in %": {"r²SCAN+rVV10": -10.9, "r²SCAN": -10.7, "PBEsol": -13.1, "LDA": -13.2, "methods_agree_on_the_sign": "yes"}, "the wurtzite phase's C33, in GPa": {"r²SCAN+rVV10": 52, "r²SCAN": 53, "PBEsol": 54, "LDA": 54, "methods_agree_on_the_sign": "yes"}}, "r²SCAN+rVV10_structure_of_the_wurtzite_phase": {"cell_A": [[9.753, 0.0, 0.0], [0.0, 11.262, 0.0], [0.0, 0.0, 10.495]], "fractional_positions": {"Al": "0.0027 0.0017 0.0021; 0.1622 0.2454 0.0147; 0.9960 0.1592 0.2456; 0.1672 0.4122 0.2387; 0.9942 0.0026 0.4969; 0.9969 0.1525 0.7523; 0.0022 0.4901 0.0098; 0.1616 0.9259 0.2547; 0.0068 0.5095 0.5036; 0.1589 0.7583 0.5104; 0.9984 0.6741 0.7556; 0.1593 0.9205 0.7467; 0.3407 0.1669 0.2552; 0.5012 0.4077 0.2612; 0.5125 0.2506 0.4920; 0.3357 0.4967 0.0168; 0.4948 0.7531 0.0081; 0.5035 0.9248 0.2509; 0.4939 0.7530 0.4958; 0.4919 0.9172 0.7554; 0.8454 0.2424 0.9995; 0.6683 0.1683 0.2440; 0.8339 0.2438 0.4969; 0.6730 0.1580 0.7561; 0.8368 0.7571 0.0099; 0.8329 0.9313 0.2454; 0.6617 0.4966 0.4981; 0.8449 0.9196 0.7643", "Y": "0.1639 0.2515 0.4845; 0.1696 0.4185 0.7704; 0.0079 0.6696 0.2442; 0.6673 0.0162 0.5120; 0.8420 0.4030 0.7260; 0.6730 0.4893 0.0017; 0.8256 0.7534 0.4996; 0.6623 0.6791 0.7637", "Sc": "0.1652 0.7520 0.9838; 0.3226 0.9950 0.0103; 0.4954 0.2488 0.0014; 0.3338 0.9897 0.4863; 0.3310 0.1583 0.7473; 0.4978 0.4069 0.7324; 0.3338 0.6796 0.2476; 0.3327 0.5103 0.4794; 0.3344 0.6725 0.7400; 0.6681 0.9965 0.9845; 0.8370 0.3996 0.2655; 0.6587 0.6708 0.2382", "N": "0.0036 0.0024 0.1848; 0.1674 0.2421 0.2039; 0.9796 0.1576 0.4255; 0.1524 0.4342 0.4198; 0.9983 0.9974 0.6852; 0.1491 0.2379 0.6958; 0.0035 0.1617 0.9413; 0.1716 0.4130 0.9831; 0.0017 0.4833 0.1863; 0.1779 0.7776 0.1758; 0.0145 0.6661 0.4519; 0.1457 0.9147 0.4373; 0.0096 0.5248 0.6821; 0.1543 0.7603 0.6987; 0.9848 0.6536 0.9480; 0.1525 0.9255 0.9261; 0.3320 0.0044 0.2153; 0.5001 0.2491 0.1990; 0.3597 0.1656 0.4358; 0.5080 0.4090 0.4432; 0.3289 0.9870 0.6909; 0.5189 0.2281 0.6752; 0.3182 0.1673 0.9478; 0.4767 0.4161 0.9311; 0.3402 0.4915 0.2026; 0.4951 0.7716 0.1837; 0.3229 0.6921 0.4496; 0.5082 0.9045 0.4276; 0.3370 0.5035 0.6724; 0.4941 0.7716 0.6734; 0.3465 0.6554 0.9492; 0.4867 0.9038 0.9343; 0.6630 0.0072 0.1928; 0.8359 0.2324 0.1795; 0.6741 0.1928 0.4205; 0.8405 0.4166 0.4725; 0.6677 0.9910 0.7345; 0.8326 0.2099 0.6741; 0.6796 0.1782 0.9338; 0.8634 0.3988 0.9402; 0.6618 0.4856 0.2097; 0.8280 0.7722 0.1915; 0.6377 0.6532 0.4400; 0.8422 0.9317 0.4244; 0.6603 0.5022 0.6808; 0.8497 0.7649 0.7088; 0.6672 0.6837 0.9787; 0.8522 0.9132 0.9453"}}, "run_times": ["one phase's search with PET-MAD, and its r²SCAN+rVV10 relaxations in our DFT code, 2 runs (96 atoms): 200 to 244 s each on 8 vCPUs (AMD EPYC).", "one phase's r²SCAN+rVV10 relaxations in our DFT code as a clamped film, with starts and steps from PET-MAD (96 atoms): 300 s on 8 vCPUs (Intel Xeon).", "r²SCAN+rVV10 relaxations and responses to fields and strains, for 1 phase, in our DFT code (96 atoms): 1,329 s on 16 vCPUs (AMD EPYC 9755).", "the phases relaxed again in r²SCAN, in our DFT code, with steps from PET-MAD (96 atoms): 324 s on 8 vCPUs (Intel Xeon).", "r²SCAN relaxations and responses to fields and strains, for 1 phase, in our DFT code (96 atoms): 428 s on 16 vCPUs (AMD EPYC).", "the phases relaxed again in PBEsol, in our DFT code, with steps from PET-MAD (96 atoms): 338 s on 8 vCPUs (Intel Xeon).", "PBEsol relaxations and responses to fields and strains, for 1 phase, in our DFT code (96 atoms): 673 s on 16 vCPUs (AMD EPYC 9755).", "the phases relaxed again in LDA, in our DFT code, with steps from PET-MAD (96 atoms): 342 s on 8 vCPUs (Intel Xeon).", "LDA relaxations and responses to fields and strains, for 1 phase, in our DFT code (96 atoms): 441 s on 16 vCPUs (Intel Xeon 6975P-C).", "HSE06 single points in our DFT code, with a search for lower electronic states (96 atoms): 135 s on 16 vCPUs (AMD EPYC)."]}